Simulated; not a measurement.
{"formula": "Ge2ICl3", "space_group": "C2/m", "property": "Bader charges", "method": {"name": "r²SCAN+rVV10, with Bader's analysis of the density", "program": "our DFT code", "known_error": "In our tests on over 100 crystals, our DFT code's and VASP's mean charges of an element differed by 0.01 e in the median, and by about 0.3 e at most, in perchlorates, where our DFT code's match a calculation with all the electrons."}, "notes": ["Sites are numbered by element in the order of the structure's list, and are given only where an element's atoms differ by 0.05 e or more.", "A Bader charge is not an oxidation state: in a salt it's usually smaller, and in an alloy it also counts how the atoms share the space.", "Our own script averages the atoms' charges, and gives any maximum of the density on a bond between two like atoms of a non-metal or metalloid to those atoms.", "The values leave out spin–orbit coupling.", "The remaining notes are on the crystal's structure and ground state.", "The gap of a halide in r²SCAN+rVV10 is typically 25 to 35% too narrow, by our tests."], "caution": "The crystal's structure or ground state is in some doubt; see the notes after the results.", "values": {"mean_charges_e": {"Ge": 1.06, "I": -0.34, "Cl": -0.59}, "charges_of_unlike_sites_e": {"Ge1": 0.98, "Ge2": 1.15}, "mean_basin_volumes_Å3": {"Ge": 19.6, "I": 44.2, "Cl": 30.4}}, "structure": {"cell": {"a": 17.496, "b": 3.964, "c": 15.041, "beta": 136.38}, "sites": [["Ge", "4i", 0.2556, 0, 0.3893], ["Ge", "4i", 0.2208, 0, 0.8654], ["I", "4i", 0.3765, 0, 0.8069], ["Cl", "4i", 0.1316, 0, 0.9312], ["Cl", "4i", 0.1336, 0, 0.4074], ["Cl", "4i", 0.3924, 0, 0.2881]], "relaxed_in": "r²SCAN+rVV10", "starting_structure": "a calculated one from the Alexandria database"}, "ground_state": {"method": "r²SCAN+rVV10", "program": "our DFT code", "energy_above_hull_meV_per_atom": 62, "magnetic_order": "none"}, "notes_on_the_results": {"notes": ["The basins leave out 3% of the cell, where the density is under 0.001 electrons per bohr³.", "The remaining notes are on the crystal's structure and ground state.", "The crystal's relaxation moved far from the starting structure."]}, "run_times": {"this_property": ["Our DFT code, r²SCAN+rVV10 single point with Bader charges (12 atoms, 120 k-points): 12 s on 16 vCPUs (Intel Xeon)."]}}